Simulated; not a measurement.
{"formula": "W3MoSe4S4", "space_group": "P-6m2", "property": "refractive index and optical absorption", "method": {"name": "r²SCAN with spin–orbit coupling, by independent particles, with the shift that would give HSE06's gap without the coupling, and without excitons, local fields or phonons", "program": "dft", "known_error": "In our tests it missed 15 measured gaps of compounds of Tl, Pb or Bi by 0.4 eV on average, mostly too low, and eight refractive indices were 4% too high."}, "notes": ["Each transition is smeared by 0.1 eV, which limits how well an onset is placed.", "Local fields would lower the index and the absorption most for light polarised perpendicular to its layers. In our tests on four layered semiconductors, that index less the one within the layers was 0.2 to 0.6 too high, so a large birefringence may be half the real one, and a small one many times too small or of the wrong sign.", "The remaining notes are on the crystal's structure and ground state.", "With spin–orbit coupling a gap in r²SCAN+rVV10 is usually too narrow, so it needn't be nearer the real one than the gap without."], "caution": "Some of these results are doubtful; see the notes after them.", "values": {"refractive_index_at_long_wavelengths": 3.47, "electronic_permittivity": 12.1, "refractive_index_at_589_nm": 4.23, "refractive_index_at_589_nm_by_polarisation": {"across c": 4.63, "along c": 3.28}, "birefringence_at_long_wavelengths": 0.737, "birefringence_at_589_nm": 1.356, "abbe_number": null, "onset_of_direct_absorption_at_1_per_μm_eV": 1.71, "onset_above_band_gap_eV": 1.04, "onset_of_direct_absorption_at_10_per_μm_eV": 2.1, "direct_absorption_at_589_nm_per_μm": 10, "efficiency_of_an_ideal_solar_cell_0.5_μm_thick_by_direct_absorption_percent": 8.5}, "structure": {"cell": {"a": 3.234, "c": 25.606}, "sites": [["W", "1a", 0, 0, 0], ["W", "2h", "1/3", "2/3", 0.2504], ["Mo", "1b", 0, 0, 0.5], ["Se", "2g", 0, 0, 0.1844], ["Se", "2g", 0, 0, 0.3164], ["S", "2h", "1/3", "2/3", 0.0602], ["S", "2h", "1/3", "2/3", 0.44]], "relaxed_in": "r²SCAN+rVV10", "starting_structure": "a calculated one from the Alexandria database"}, "ground_state": {"method": "r²SCAN+rVV10", "program": "dft", "energy_above_hull_meV_per_atom": 29, "magnetic_order": "none"}, "notes_on_the_results": {"notes": ["Every transition is moved up by 0.25 eV, which without the coupling would make the least direct gap 0.90 eV, as in HSE06. The coupling narrows r²SCAN's least direct gap by 0.23 eV, to 0.42 eV, which the shift makes 0.67 eV. The band gap is taken as 0.67 eV too, since the change in r²SCAN's would leave the one in HSE06 at 0.72 eV, above that direct gap.", "Direct absorption that is under 1 per μm, but can still matter in a thick piece, begins at the least direct gap of 0.67 eV.", "Some polarisation reaches 1 per μm at 1.69 eV, and at 2.21 eV all of them do, a spread of 0.52 eV. By axis, it is first reached at 1.69 eV across c and 2.21 eV along c.", "Up to 8 eV, the mean ε₂, smoothed by 0.1 eV, has peaks of 15 at 3.2 eV and 13 at 6.1 eV.", "Light of 589 nm lies above the direct gap, so the index there is the real part of a complex one, which we haven't tested and which can change fast with the wavelength. The mean index rises by 0.0786 from 656 to 486 nm, for an Abbe number of 41.1, which doesn't count, since the crystal absorbs at or near those wavelengths.", "Sunlight (AM1.5G) offers 61.1 mA/cm² above the band gap of 0.67 eV, of which a film 500 nm thick on a mirror, with no reflection at its front, absorbs 24.7. With only the radiative loss of a perfect absorber with that gap, a film's efficiency would be 8.5%.", "Without the coupling, by the same functional and shift, absorption would reach 1 per μm at 1.81 eV, which is 0.96 eV above its band gap of 0.85 eV; the spread between polarisations would be 0.55 eV; at 589 nm the absorption would be 6.6 per μm and the index 4.24; a film's efficiency would be 10.7%.", "The onsets share the error of HSE06's gap. In our tests on 27 semiconductors to which it gave under 1 eV, HSE06 missed the measured gap by 0.2 eV on average.", "The remaining notes are on the crystal's structure and ground state.", "The crystal's relaxation moved far from the starting structure.", "The crystal's relaxation began in space group P3m1 with 12 atoms in the primitive cell, and ended within 0.03 Å of the higher symmetry of space group P-6m2.", "Another structure of this formula, one from the Materials Project in space group P3m1, lies 15 meV per atom below the crystal.", "At its size, the gap in r²SCAN+rVV10 is typically 20 to 40% too narrow, by our tests, and can be under half the real one."]}, "run_times": {"this_property": ["r²SCAN single point, 2 runs (12 atoms): 15 s (49 k-points) and 37 s (288 k-points) on 4 vCPUs (Intel Xeon).", "r²SCAN single point with band energies (12 atoms, 200 k-points, bands at 91 k-points): 19 s on 16 vCPUs (Intel Xeon).", "r²SCAN single point with band energies, 2 runs (12 atoms, 200 k-points): 37 s (bands at 25 k-points) and 45 s (bands at 21 k-points) on 4 vCPUs (Intel Xeon).", "HSE06 single point with band energies (12 atoms, 162 k-points, bands at 1 k-point): 1.7 min on 16 vCPUs (Intel Xeon).", "HSE06 single point (12 atoms, 162 k-points): 78 s on 16 vCPUs (Intel Xeon).", "r²SCAN+SOC single point with band energies (12 atoms, 162 k-points, with a search for the band edges over many further k-points): 39 s on 16 vCPUs (Intel Xeon).", "r²SCAN+SOC single point with independent-particle optics (12 atoms, 242 k-points, 15,488-point k-mesh for the optics, 276 bands): 47 min on 16 vCPUs (Intel Xeon).", "r²SCAN single point with independent-particle optics (12 atoms, 242 k-points, 15,488-point k-mesh for the optics, 138 bands): 5.3 min on 16 vCPUs (Intel Xeon).", "r²SCAN single point with independent-particle optics (12 atoms, 242 k-points, 138 bands, k·p interpolation between the k-points): 2.0 min on 4 vCPUs (Intel Xeon).", "Together these used 15 vCPU-hours."]}}